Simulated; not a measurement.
{"formula": "LaMnC", "space_group": "P4/nmm", "property": "plasma frequency and Fermi velocity", "method": {"name": "r²SCAN+rVV10", "program": "The DFT code and BoltzTraP2 26.3.1", "known_error": "In our tests on 28 metals, its plasma frequencies missed the measured ones by 13% in the median and were mostly too high, most of all in the magnets Fe and FeSn, at 1.7 and 2.6 times the measured."}, "notes": ["BoltzTraP2 interpolated the bands from 192 irreducible k-points. The sums over the Fermi surface are at 300 K, without spin–orbit coupling. The plasma frequency is Drude's, unscreened. All electrons are taken to have one mean free path λ, which isn't calculated. Correlations that make electrons heavier are left out.", "These are the figures of the magnetic order that is given, and can change much with that order.", "The remaining notes are on the crystal's structure and ground state.", "r²SCAN+rVV10 can give a metal moments that are too large, or that the real one lacks, and can choose the wrong order."], "caution": "The crystal's structure or ground state is in some doubt; see the notes after the results.", "structure": {"origin_choice": 2, "cell": {"a": 3.416, "c": 8.945}, "sites": [["La", "2c", 0.25, 0.25, 0.2899], ["Mn", "2a", 0.75, 0.25, 0], ["C", "2c", 0.25, 0.25, 0.8754]], "relaxed_in": "r²SCAN+rVV10", "starting_structure": "a calculated one from the Alexandria database"}, "values": {"plasma_frequency_eV": 3.19, "rms_fermi_velocity_1e5_m_per_s": 3.19, "resistivity_times_mean_free_path_1e-16_ohm_m2": 16.5, "lowest_plasma_frequency_eV": 2.42, "highest_plasma_frequency_eV": 3.51, "resistivity_times_mean_free_path_along_best_axis_1e-16_ohm_m2": 13.8, "resistivity_times_mean_free_path_along_worst_axis_1e-16_ohm_m2": 26.9, "spin_polarisation_of_current_percent": -23}, "ground_state": {"method": "r²SCAN+rVV10", "program": "dft", "energy_above_hull_meV_per_atom": 50, "magnetic_order": "ferromagnetic", "kind_of_order_is_decided_in_this_method": false}, "notes_on_the_results": {"notes": ["The plasma frequency is 3.51 eV in the ab plane and 2.42 along c, with a root mean square of 3.19.", "The resistivity times λ is 13.8 × 10⁻¹⁶ Ω m² in the ab plane and 26.9 along c, with a harmonic mean of 16.5.", "The mean plasma frequency is 1.98 eV for the majority spin and 2.49 eV for the minority spin, which add in squares. In these sums the two spins have 0.24 and 0.43 states per eV and atom, with root-mean-square velocities of 3.33 and 3.11 × 10⁵ m/s. With one relaxation time, the current's spin polarisation is 23%, in favour of the minority spin.", "The remaining notes are on the crystal's structure and ground state.", "The magnetic order is undecided, since the lowest states are too close to rank with confidence."]}, "run_times": {"this_property": ["r²SCAN+rVV10 single point with band energies, 3 runs (6 atoms, 800 k-points, spin-polarised): from 7 s (bands at 84 k-points) to 17 s (bands at 320 k-points) on 16 vCPUs (Intel Xeon), summing to 38 s.", "BoltzTraP2, band interpolation and Boltzmann transport, 2 runs (6 atoms, 9 bands): 5 s (84 irreducible k-points) and 5 s (192 irreducible k-points) on 4 vCPUs (AMD EPYC).", "Together these used 11 vCPU-minutes."]}}